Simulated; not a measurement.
{"formula": "MnCrS4", "space_group": "P2/m", "property": "electric field gradients and quadrupole couplings", "method": {"name": "r²SCAN+rVV10", "program": "dft", "known_error": "In our tests on 74 crystals, none a known magnet or with a U, 83 quadrupole couplings lay typically 10% from the measured ones, but small ones can be far off, and in four salts with nearly degenerate d orbitals Fe's Mössbauer splittings were mostly 1.6 to 3 times too large."}, "notes": ["The gradients are for atoms at rest. Vzz is the tensor's principal value of largest size. A coupling is the size of eQVzz/h, for the isotope's tabulated quadrupole moment Q (Stone, IAEA, INDC(NDS)-0833, 2021). A site's number counts its element's sites in the structure's order.", "The gradients are those of the magnetic state, whose order, uneven filling of the orbitals or slight distortion can give a site a gradient or an asymmetry that the structure's symmetry forbids. Where it makes a site's atoms differ, the largest is given. An NQR line leaves out the hyperfine field of that order, which would split it.", "The remaining notes are on the crystal's structure and ground state.", "Without a U, r²SCAN+rVV10 can turn an insulating sulfide or selenide with moments into a metal, as r²SCAN did GaV₄S₈ in our tests, though most such metals had no gap in HSE06 either.", "r²SCAN+rVV10 can give a metal moments that are too large, or that the real one lacks, and can choose the wrong order."], "caution": "Some of these results are doubtful; see the notes after them.", "values": {"sites": {"Mn": {"Vzz_1e21_V_per_m2": -0.34, "asymmetry": 0.82, "Vzz_axis": "at 42° to its shortest bond (to S)", "isotope": "55Mn", "quadrupole_coupling_size_MHz": 2.75, "highest_NQR_line_MHz": 0.749}, "Cr": {"Vzz_1e21_V_per_m2": -0.7, "asymmetry": 0.67, "isotope": "53Cr", "quadrupole_coupling_size_MHz": 2.54, "highest_NQR_line_MHz": 1.36}, "S1": {"Vzz_1e21_V_per_m2": 5.05, "asymmetry": 0.82, "isotope": "33S", "quadrupole_coupling_size_MHz": 8.47, "highest_NQR_line_MHz": 4.69}, "S2": {"Vzz_1e21_V_per_m2": -4.93, "asymmetry": 0.25, "isotope": "33S", "quadrupole_coupling_size_MHz": 8.27, "highest_NQR_line_MHz": 4.18}}}, "structure": {"cell": {"a": 5.788, "b": 3.341, "c": 5.942, "beta": 108.53}, "sites": [["Mn", "1a", 0, 0, 0], ["Cr", "1e", 0.5, 0.5, 0], ["S", "2m", 0.2527, 0, 0.7619], ["S", "2n", 0.2402, 0.5, 0.2363]], "relaxed_in": "r²SCAN+rVV10", "starting_structure": "a calculated one from the Alexandria database"}, "ground_state": {"method": "r²SCAN+rVV10", "program": "dft", "energy_above_hull_meV_per_atom": 71, "magnetic_order": "ferromagnetic"}, "notes_on_the_results": {"notes": ["By Löwdin's projections, Mn's d orbitals hold 5.42 electrons, and dxy + dx²−y² − (dxz + dyz)/2 − dz² is +0.02, with z along the axis of Vzz. These counts move charge from anions to cations, so they compare only between sites with like neighbours, and to about 0.03 electron. A positive imbalance makes Vzz more positive, but uneven p orbitals, which aren't counted, often outweigh it.", "At Cr, S1 and S2, a coarser mesh of k-points may change the gradient by up to a quarter, or by 0.04 × 10²¹ V/m² where it is small.", "Where the asymmetry is near 1, Vzz's sign and axis say little."]}, "run_times": {"this_property": ["r²SCAN+rVV10 single point with electric field gradients, 2 runs (6 atoms, spin-polarised): 70 s (1,760 k-points) and 1.9 min (3,456 k-points) on 16 vCPUs (AMD EPYC).", "r²SCAN+rVV10 single point (6 atoms, 896 k-points, spin-polarised): 32 s on 16 vCPUs (AMD EPYC).", "Together these used 57 vCPU-minutes."]}}